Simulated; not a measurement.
{"formula": "Na3Pm2HoSe6", "space_group": "C2/m", "property": "effective masses", "method": {"name": "r²SCAN+rVV10 without spin–orbit coupling or phonons, as the bare bands' conductivity masses, averaged over each edge's carriers at 300 K", "program": "Our DFT code and BoltzTraP2 26.3.1", "known_error": "We have no test with 4f electrons in the core, and in our tests against HSE06 with spin–orbit coupling, r²SCAN's mean masses were 8% off for the electrons of 12 semiconductors and 13% off for the holes of nine, which were mostly too light."}, "notes": ["A carrier's mass is the harmonic mean over directions.", "The distance to the next band is the least at one k-point, among the states within 0.1 eV of the edge.", "Real 4f levels, which are left out, can lie within the gap, and then take the place of a band edge.", "Coordinates of k are in the reciprocal axes of the conventional cell.", "The remaining notes are on the crystal's structure and ground state.", "Pm and Ho are calculated as trivalent, with their 4f electrons held in the core, so those moments and levels are left out. Their PAW files are pslibrary's, regenerated with an added f projector that was set by agreement with VASP.", "The gap in r²SCAN+rVV10 is usually too narrow, but the 4f levels that are left out, above all Pr's and Tb's, can really lie inside a wide gap, and make the real one narrower still."], "values": {"electron_mass_mₑ": 0.49, "electron_masses_by_direction_mₑ": {"along a": 0.44, "along b": 0.45, "normal to the ab plane": 0.64}, "electron_density_of_states_mass_mₑ": 1.3, "effective_density_of_conduction_states_at_300_K_per_cm3": 3.6e+19, "conduction_bottom_at": "zone-boundary point k = (0, 1, 0)", "distance_to_the_next_conduction_band_eV": 0.36, "hole_mass_mₑ": 0.96, "hole_masses_by_direction_mₑ": {"along a": 0.83, "along b": 0.83, "normal to the ab plane": 1.4}, "hole_density_of_states_mass_mₑ": 1.8, "effective_density_of_valence_states_at_300_K_per_cm3": 6.1e+19, "valence_top_at": "Γ", "distance_to_the_next_valence_band_eV": 0.0}, "structure": {"cell": {"a": 7.228, "b": 12.519, "c": 7.284, "beta": 109.34}, "sites": [["Na", "2a", 0, 0, 0], ["Na", "4g", 0, 0.3322, 0], ["Pm", "4h", 0, 0.1664, 0.5], ["Ho", "2d", 0, 0.5, 0.5], ["Se", "4i", 0.2534, 0, 0.7361], ["Se", "8j", 0.2416, 0.3372, 0.7366]], "relaxed_in": "r²SCAN+rVV10", "starting_structure": "a calculated one from the Alexandria database"}, "ground_state": {"method": "r²SCAN+rVV10", "program": "our DFT code", "energy_above_hull_meV_per_atom": 3, "magnetic_order_without_4f_moments": "none"}, "notes_on_the_results": {"notes": ["Two bands meet at the valence top, to within 5 meV."]}, "run_times": {"this_property": ["Our DFT code, r²SCAN+rVV10 single point with band energies, 6 runs (12 atoms, 32 k-points): from 8 s (bands at 60 k-points) to 52 s (bands at 320 k-points) on 16 vCPUs (Intel Xeon), summing to 2.5 min.", "BoltzTraP2, band interpolation and Boltzmann transport (12 atoms, 5 bands, 677 irreducible k-points): 35 s on 4 vCPUs (AMD EPYC).", "Together these used 43 vCPU-minutes."]}}